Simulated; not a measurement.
{"formula": "NbTe2", "space_group": "P-6m2", "property": "relaxed structure and formation energy", "method": {"name": "r²SCAN+rVV10", "program": "dft", "known_error": "On layered crystals in our tests, it missed measured formation enthalpies by 0.08 eV per atom and volumes by 1.9% on average. Its competing phases and elements may have used any of our builds. Put on one zero, their energies agreed within 0.13 meV per atom in nine of ten, but about one magnetic run in fifty ended in another state."}, "notes": ["A learned potential took the relaxation's first steps, and DFT finished it. No distortion of lower symmetry was looked for, except any that an order of spins or orbitals brings, so the crystal may be unstable against one.", "The values with spin–orbit coupling rest on a further run, with no atom moved and the spins started along c. All the others leave it out.", "The hull is built from a list of measured and predicted phases of these elements, in the same method. Most of those were relaxed by a learned potential and then loosely by DFT, which in a few left the potential's cell as it was.", "In our tests the cohesive energies of 22 transition metals missed by 0.4 eV per atom on average, and a compound carries its elements' errors in proportion.", "The states at the Fermi level are averaged over about 0.1 eV.", "A label such as Nb1 counts that element's sites, in the structure's order.", "The formation energy is relative to bcc Nb and trigonal Te.", "r²SCAN+rVV10 can give a metal moments that are too large, or that the real one lacks, and can choose the wrong order."], "caution": "Some of these results are doubtful; see the notes after them.", "values": {"formation_energy_eV_per_atom": -0.543, "energy_above_hull_meV_per_atom": 0, "cohesive_energy_eV_per_atom": 4.47, "band_gap_eV": 0.0, "states_at_fermi_level_per_eV_per_atom": 0.43, "unenhanced_sommerfeld_coefficient_mJ_per_K2_per_mol_of_atoms": 1.0, "density_g_per_cm3": 7.01, "volume_Å3_per_atom": 27.51, "magnetic_order": "ferrimagnetic", "kind_of_order_is_decided_in_this_method": false, "net_moment_μB_per_formula_unit": 0.42, "formation_energy_with_spin_orbit_eV_per_atom": -0.539, "band_gap_with_spin_orbit_eV": 0.0, "states_at_fermi_level_with_spin_orbit_per_eV_per_atom": 0.51, "dimensions_of_bonding": 2, "is_polar": false, "nearest_neighbours_Å": {"Nb–Te": 2.8}, "neighbours": {"Nb1, Nb2 and Nb3": "6 Te at 2.80 to 2.81 Å [NbTe₆ trigonal prism]", "Te1, Te2, Te3 and Te4": "3 Nb at 2.80 to 2.81 Å"}, "shortest_distances_of_other_pairs_Å": {"Nb–Nb": 3.71}, "lowest_mixture_of_other_formulas": [{"formula": "Nb5Te8", "space_group": "P312", "share_of_atoms": 0.619, "formation_energy_eV_per_atom": -0.535, "structure_is_by_analogy": true}, {"formula": "NbTe3", "space_group": "Cmcm", "share_of_atoms": 0.381, "formation_energy_eV_per_atom": -0.429, "structure_is_from": "Alexandria"}], "energy_above_that_mixture_meV_per_atom": -49}, "measured": ["Measured on NbTe2 (C2/m): Sommerfeld coefficient 1 mJ/(K²·mol of atoms).", "Measured on NbTe2 (C2/m): band gap 0 eV (a metal, no gap).", "Measured on NbTe2 (phase not stated): band gap 0 eV (metallic, no gap).", "Measured on NbTe2 (C2/m): density 7.6 g/cm³.", "Measured on NbTe2 (hexagonal): density 7.6 g/cm³ (298 K).", "Measured on NbTe2 (C2/m): volume 26.20 Å³/atom (diffraction)."], "structure": {"cell": {"a": 3.709, "c": 27.707}, "sites": [["Nb", "1a", 0, 0, 0], ["Nb", "1d", "1/3", "2/3", 0.5], ["Nb", "2g", 0, 0, 0.249], ["Te", "2g", 0, 0, 0.4343], ["Te", "2h", "1/3", "2/3", 0.0656], ["Te", "2i", "2/3", "1/3", 0.1838], ["Te", "2i", "2/3", "1/3", 0.315]], "relaxed_in": "r²SCAN+rVV10", "before_relaxation": {"source": "a calculated one from the Open Quantum Materials Database", "space_group": "P-6m2", "cell": {"a": 3.697, "c": 27.737}, "sites": [["Nb", "1a", 0, 0, 0], ["Nb", "1d", "1/3", "2/3", 0.5], ["Nb", "2g", 0, 0, 0.2497], ["Te", "2g", 0, 0, 0.4337], ["Te", "2h", "1/3", "2/3", 0.0663], ["Te", "2i", "2/3", "1/3", 0.1838], ["Te", "2i", "2/3", "1/3", 0.3161]]}}, "notes_on_the_results": {"notes": ["Through its 6 Te, each Nb shares edges with 6 Nb.", "The strongest bonds, judged by their lengths, form layers, and the shortest contact between those is Te–Te at 3.91 Å.", "Another structure of this formula, a measured one (COD 2310357) in space group C2/m, lies 3 meV per atom below the crystal, which counts as a tie, and its volume is about 3% smaller.", "The relaxed crystal is itself among the listed phases, one built by analogy with a form of NbSe₂.", "The magnetic order is undecided, since the lowest states are too close to rank with confidence."]}, "run_times": {"relaxation_and_ground_state": ["The learned potential PET-MAD, first guess at the structure, which DFT may not use (12 atoms): 10 s on 4 vCPUs (Intel Xeon).", "r²SCAN+rVV10 single point, 2 runs (12 atoms): 10 s (36 k-points, spin-polarised) and 22 s (242 k-points, light settings) on 4 vCPUs (Intel Xeon).", "r²SCAN+rVV10 single point, 11 runs (spin-polarised, light settings): from 9 s (12 atoms, 242 k-points) to 1.9 min (24 atoms, 108 k-points) on 16 vCPUs, summing to 5.6 min.", "r²SCAN+rVV10 relaxation, 3 runs (12 atoms, spin-polarised): from 32 s (200 k-points, 6 steps) to 49 s (338 k-points, 4 steps) on 16 vCPUs (Intel Xeon), summing to 2.1 min.", "r²SCAN+rVV10 single point with band energies (12 atoms, 338 k-points, bands at 88 k-points, spin-polarised): 38 s on 16 vCPUs (AMD EPYC).", "r²SCAN+rVV10 single point with density of states (12 atoms, 128 k-points, 1,024-point k-mesh for the density of states, spin-polarised): 32 s on 16 vCPUs (Intel Xeon).", "r²SCAN+rVV10+SOC single point with density of states (12 atoms, 128 k-points, 1,024-point k-mesh for the density of states): 1.9 min on 16 vCPUs (Intel Xeon).", "Together these used 2.9 vCPU-hours."]}}